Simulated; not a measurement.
{"material": "amorphous SiO₂/largely crystalline HfO₂ with an oxide layer of La, at 10.9×10¹⁴ cations/cm²", "family": "thinner and thicker dipole layers between amorphous silica and largely crystalline hafnia", "design": {"dopant": "La", "codopant": null, "share": 50, "cations": 12}, "added_cations_1e14_per_cm2": {"La": 10.88}, "method": "Learned potentials made this structure. NEP89 quenched the two films, and PET-MAD relaxed them, and then, with every mass set to 25 u, melted the middle of the stack at 5000 K, held it at 3200 K for 4.5 ps, cooled it to 1400 K in 9 ps and then to 100 K, and relaxed it. r²SCAN at 500 eV (PAW, Γ point, dipole correction) then relaxed it for up to 12 steps, towards 0.12 eV/Å. Atoms tagged 0 stayed where the potentials put them, and those tagged 2 moved as one body. The undoped stacks' and crystalline oxides' values were calculated beforehand in the DFT code, with the same PAW files. A threshold shift is the vacuum step of a blank, which is the same stack with a layer of HfO₂, less this stack's. The blank's layer has as many cations as this one. What HSE06 adds to the blank is taken from a blank with eight. No cell was tested for whether bonds still join the silica to the hafnia.", "check_against_measurements": "At this dose the method failed its check. With La, Al and Y, mean shifts from the blank were 0.37 V off, where predicting no shift gives 0.29, though the three came out in the measured order. From the stack with no layer, which wasn't the check's zero, they were 0.20 V off. The measured values were interpolated or scaled from other doses, and the other elements and quantities are unchecked at this one. Measured with La alone, in other stacks: −55 mV for each 10¹⁴/cm² (Suarez-Segovia et al., IEEE Electron Device Letters), and −0.35 V from a cap of unknown dose (Sato et al., VLSI Symposium 2008).", "limits": "There is no silicon channel, gate metal or fixed charge, and the layer was put at the interface by hand. The potentials have no explicit long-range electrostatics. PET-MAD's energies favour large dipoles more than r²SCAN's do, so it probably exaggerates differences between layers. The slab's free faces can set its gap. The melt's height is fixed by an assumed volume for each oxide, which the added thickness mostly repeats.", "note": "This is one small glass. Its step scatters from glass to glass by 0.6 to 1.2 V, depending on the layer, so only the mean of many is a prediction. A state's shares are as the DFT code divides it among the atoms, and another division would give other shares.", "zero_of_the_shifts": "The blank only adds HfO₂ to HfO₂, which should shift nothing, yet its vacuum step lies 0.41 ± 0.05 V from that of the stack with no layer, for an unknown cause. So the zero of these shifts is unsure by about that much, and those from the blank were mostly more negative than the measured ones.", "threshold_shift_of_all_cells_V": {"mean": -0.911, "standard_error": 0.063, "cells": 128, "mean_from_the_stack_with_no_layer": -0.501}, "r2SCAN": {"vacuum_step_hafnia_less_silica_eV": -1.022, "slab_gap_eV": 4.129, "highest_filled_state_shares": {"O": 0.92, "Si": 0.0, "Hf": 0.04, "La": 0.04}, "lowest_empty_state_shares": {"O": 0.34, "Si": 0.02, "Hf": 0.06, "La": 0.58}, "threshold_shift_V": -0.961, "largest_force_left_eV_per_angstrom": 0.112, "dopants": {"La": {"effective_coordination_number": 5.86, "oxygen_bond_angstrom": 2.445, "share_of_its_oxygens_on_Si": 0.4, "share_of_its_oxygens_on_Hf": 0.56}}, "Si_O_Si_bridges": 40, "oxygens_on_one_Si": 16, "O_O_bonds": 0}, "structure_from_the_learned_potentials": {"cell_angstrom": [10.5, 10.5, 31.0], "elements": "O Si O O O O O O O O O O O Si Si Si O O Si Si O O O O Si Si O Si Si O Si O Si O O O O Si O Si Si O O O Si O O O O O Si O O O O O O O Si O Si O Si O O Si Si Si Si O O O Hf O O Hf Hf O O O O O O O O O O O O Hf O O O Hf O Hf O O O O O O Hf O Hf O O Hf Hf Hf O O Hf O O O Hf Hf O O O O Hf O Hf Hf O Hf O Hf O Hf O O Hf Hf O O O Hf O O O Hf O O La La O O O O O La O O La O O La O O La La La O La O La O La La O O", "tags": "011001110001000011001101111100011001001110000010100101100001111000110011111211222221112122211112112122211122112122221122112121221122211222111212111111111111111111111111111111", "positions_angstrom": [[9.02, 7.674, 6.039], [0.411, 6.426, 13.574], [3.284, 7.421, 10.652], [6.569, 7.898, 8.649], [5.704, 0.952, 7.69], [1.021, 3.187, 15.015], [9.911, 7.579, 12.874], [2.501, 1.48, 10.03], [7.184, 9.766, 6.101], [5.627, 4.313, 5.473], [6.888, 3.154, 7.357], [1.421, 3.576, 11.006], [9.786, 10.264, 5.998], [10.114, 6.482, 6.377], [3.222, 9.884, 6.319], [6.782, 3.162, 5.729], [7.834, 7.606, 14.988], [5.665, 6.018, 15.243], [4.653, 4.762, 6.738], [9.652, 3.538, 6.013], [5.605, 6.157, 10.343], [5.446, 8.438, 11.781], [3.261, 10.345, 7.871], [5.748, 2.465, 9.755], [9.904, 8.267, 11.36], [2.023, 7.86, 9.749], [1.916, 9.478, 9.716], [2.089, 2.165, 14.379], [9.175, 4.836, 8.635], [6.327, 1.685, 5.239], [5.993, 0.391, 6.166], [7.217, 10.206, 9.963], [7.28, 6.086, 14.981], [0.166, 2.249, 5.872], [3.303, 5.57, 6.314], [1.886, 1.723, 12.788], [5.41, 5.811, 7.704], [2.508, 6.942, 6.731], [7.092, 10.308, 12.841], [5.26, 2.032, 11.247], [7.729, 8.834, 9.347], [2.224, 7.022, 8.323], [3.272, 8.268, 6.238], [9.987, 6.098, 7.969], [8.67, 9.215, 6.529], [1.891, 0.118, 5.698], [8.565, 7.953, 10.465], [4.352, 3.371, 7.575], [4.876, 0.496, 11.557], [10.084, 5.055, 5.566], [0.534, 0.724, 6.401], [9.675, 4.358, 10.09], [1.067, 7.062, 6.019], [7.575, 5.13, 13.703], [6.477, 2.512, 12.172], [8.748, 9.251, 8.151], [8.274, 3.358, 5.157], [9.363, 3.619, 7.596], [5.638, 2.512, 8.164], [3.927, 2.931, 11.585], [5.537, 9.86, 12.575], [4.476, 6.215, 12.712], [10.434, 4.017, 11.479], [4.597, 10.316, 5.599], [0.81, 0.624, 8.03], [6.348, 6.304, 8.904], [2.394, 2.376, 11.388], [4.688, 7.052, 11.363], [2.168, 0.381, 8.92], [7.698, 5.417, 8.899], [0.148, 5.198, 12.528], [0.635, 7.54, 10.555], [0.195, 2.482, 20.234], [0.027, 9.852, 17.834], [0.016, 2.246, 18.208], [2.018, 0.764, 25.41], [2.151, 9.93, 21.625], [5.764, 3.669, 19.925], [3.768, 7.162, 25.842], [3.767, 9.969, 25.782], [7.266, 9.971, 25.79], [7.269, 1.913, 25.84], [3.768, 4.72, 25.788], [6.213, 0.905, 20.612], [6.071, 6.714, 18.494], [3.797, 5.791, 20.829], [9.008, 4.767, 23.834], [1.501, 1.004, 20.531], [9.017, 7.488, 24.026], [9.017, 0.766, 25.412], [5.516, 10.015, 23.829], [4.77, 9.747, 14.004], [6.805, 6.229, 21.272], [5.336, 9.856, 21.722], [0.307, 9.2, 22.139], [2.018, 6.014, 25.414], [0.251, 8.787, 15.316], [7.593, 1.73, 18.496], [9.007, 10.015, 23.828], [5.57, 8.904, 19.879], [7.266, 4.722, 25.796], [5.517, 4.766, 23.833], [5.519, 0.765, 25.414], [8.142, 9.538, 19.675], [5.418, 4.806, 21.602], [3.759, 8.67, 22.197], [3.768, 1.91, 25.84], [0.269, 3.351, 24.314], [0.335, 7.569, 19.841], [2.166, 4.744, 21.605], [2.015, 4.762, 23.832], [7.976, 5.305, 16.263], [3.77, 8.6, 24.311], [2.019, 2.236, 24.023], [5.518, 7.487, 24.029], [2.015, 10.011, 23.827], [7.294, 7.568, 19.852], [7.493, 2.517, 20.446], [0.266, 9.97, 25.78], [0.269, 7.162, 25.84], [0.422, 3.584, 22.09], [9.019, 3.751, 20.031], [0.268, 8.599, 24.31], [9.333, 1.201, 15.534], [7.268, 3.356, 24.317], [8.938, 9.77, 21.599], [7.269, 7.164, 25.843], [3.769, 3.351, 24.314], [0.849, 6.207, 21.138], [6.526, 10.443, 18.689], [0.27, 1.911, 25.839], [9.017, 6.016, 25.417], [5.52, 2.238, 24.028], [3.751, 3.008, 17.547], [9.202, 0.858, 17.454], [5.519, 6.015, 25.418], [9.018, 2.239, 24.026], [0.267, 4.72, 25.785], [7.176, 9.016, 22.214], [1.443, 9.787, 16.43], [3.79, 3.549, 22.157], [2.018, 7.485, 24.025], [9.116, 1.251, 21.009], [7.268, 8.605, 24.314], [10.335, 5.802, 14.969], [6.135, 3.034, 15.533], [1.909, 4.271, 17.291], [9.196, 3.594, 14.632], [3.622, 5.76, 17.139], [3.575, 2.798, 14.478], [3.809, 0.64, 21.605], [1.994, 8.724, 19.985], [4.723, 0.5, 18.093], [5.338, 4.158, 13.545], [1.914, 6.906, 13.775], [2.173, 0.818, 15.338], [9.558, 7.121, 16.759], [8.953, 6.848, 18.892], [7.166, 3.576, 22.172], [8.344, 1.111, 11.196], [7.561, 10.057, 17.009], [1.053, 6.646, 18.227], [5.735, 4.623, 17.391], [4.782, 1.264, 15.87], [8.802, 9.582, 14.253], [3.025, 8.694, 16.706], [3.844, 7.521, 14.735], [9.613, 2.871, 12.275], [3.795, 2.06, 19.764], [1.893, 3.72, 19.848], [9.069, 5.398, 21.661], [3.724, 7.426, 18.777], [9.805, 9.842, 11.791], [9.13, 7.74, 21.1]]}, "structure_after_r2SCAN": {"cell_angstrom": [10.5, 10.5, 31.0], "elements": "O Si O O O O O O O O O O O Si Si Si O O Si Si O O O O Si Si O Si Si O Si O Si O O O O Si O Si Si O O O Si O O O O O Si O O O O O O O Si O Si O Si O O Si Si Si Si O O O Hf O O Hf Hf O O O O O O O O O O O O Hf O O O Hf O Hf O O O O O O Hf O Hf O O Hf Hf Hf O O Hf O O O Hf Hf O O O O Hf O Hf Hf O Hf O Hf O Hf O O Hf Hf O O O Hf O O O Hf O O La La O O O O O La O O La O O La O O La La La O La O La O La La O O", "tags": "011001110001000011001101111100011001001110000010100101100001111000110011111211222221112122211112112122211122112122221122112121221122211222111212111111111111111111111111111111", "positions_angstrom": [[9.02, 7.674, 6.039], [0.499, 6.46, 13.462], [3.336, 7.497, 10.596], [6.569, 7.898, 8.649], [5.704, 0.952, 7.69], [1.102, 3.368, 14.872], [10.005, 7.644, 12.799], [2.532, 1.496, 9.995], [7.184, 9.766, 6.101], [5.627, 4.313, 5.473], [6.888, 3.154, 7.357], [1.439, 3.608, 10.911], [9.786, 10.264, 5.998], [10.114, 6.482, 6.377], [3.222, 9.884, 6.319], [6.782, 3.162, 5.729], [8.025, 7.817, 14.83], [5.836, 6.258, 15.041], [4.653, 4.762, 6.738], [9.652, 3.538, 6.013], [5.619, 6.168, 10.347], [5.532, 8.526, 11.669], [3.261, 10.345, 7.871], [5.838, 2.489, 9.734], [9.932, 8.284, 11.27], [2.044, 7.878, 9.729], [1.907, 9.494, 9.717], [2.213, 2.362, 14.292], [9.175, 4.836, 8.635], [6.327, 1.685, 5.239], [5.993, 0.391, 6.166], [7.219, 10.221, 9.927], [7.448, 6.299, 14.808], [0.166, 2.249, 5.872], [3.303, 5.57, 6.314], [1.98, 1.815, 12.732], [5.41, 5.811, 7.704], [2.508, 6.942, 6.731], [7.176, 10.408, 12.749], [5.3, 2.103, 11.22], [7.724, 8.834, 9.344], [2.224, 7.022, 8.323], [3.272, 8.268, 6.238], [9.987, 6.098, 7.969], [8.67, 9.215, 6.529], [1.891, 0.118, 5.698], [8.562, 7.939, 10.443], [4.352, 3.371, 7.575], [4.92, 0.571, 11.513], [10.084, 5.055, 5.566], [0.534, 0.724, 6.401], [9.646, 4.305, 10.077], [1.067, 7.062, 6.019], [7.762, 5.304, 13.563], [6.524, 2.582, 12.129], [8.748, 9.251, 8.151], [8.274, 3.358, 5.157], [9.363, 3.619, 7.596], [5.638, 2.512, 8.164], [3.977, 3.029, 11.467], [5.635, 9.931, 12.488], [4.496, 6.364, 12.686], [10.463, 4.015, 11.449], [4.597, 10.316, 5.599], [0.81, 0.624, 8.03], [6.348, 6.304, 8.904], [2.452, 2.446, 11.318], [4.73, 7.147, 11.322], [2.168, 0.381, 8.92], [7.698, 5.417, 8.899], [0.179, 5.242, 12.432], [0.643, 7.526, 10.476], [0.153, 2.912, 19.954], [-0.05, 9.839, 17.778], [-0.111, 2.338, 18.03], [1.986, 1.256, 25.117], [2.124, 10.39, 21.343], [5.764, 4.145, 19.664], [3.735, 7.655, 25.548], [3.735, 10.462, 25.489], [7.234, 10.464, 25.497], [7.236, 2.406, 25.547], [3.735, 5.213, 25.494], [6.164, 1.381, 20.411], [6.062, 7.086, 18.27], [3.772, 6.241, 20.53], [8.975, 5.259, 23.541], [1.48, 1.469, 20.289], [8.984, 7.981, 23.733], [8.984, 1.259, 25.119], [5.484, 10.507, 23.536], [4.868, 9.846, 13.912], [6.794, 6.72, 20.99], [5.296, 10.317, 21.469], [0.276, 9.69, 21.857], [1.985, 6.507, 25.121], [0.486, 9.011, 15.19], [7.542, 2.15, 18.272], [8.974, 10.508, 23.535], [5.548, 9.342, 19.624], [7.233, 5.215, 25.502], [5.484, 5.259, 23.54], [5.486, 1.258, 25.121], [8.148, 10.073, 19.294], [5.412, 5.29, 21.325], [3.732, 9.118, 21.916], [3.735, 2.403, 25.547], [0.236, 3.844, 24.021], [0.321, 8.107, 19.509], [2.096, 5.236, 21.302], [1.983, 5.255, 23.539], [8.089, 5.516, 16.122], [3.737, 9.093, 24.018], [1.986, 2.728, 23.73], [5.485, 7.98, 23.736], [1.982, 10.504, 23.534], [7.282, 8.027, 19.541], [7.471, 2.977, 20.173], [0.233, 10.463, 25.487], [0.236, 7.655, 25.547], [0.384, 4.072, 21.814], [8.999, 4.199, 19.724], [0.236, 9.092, 24.017], [9.484, 1.162, 15.525], [7.235, 3.849, 24.024], [8.91, 10.247, 21.319], [7.237, 7.657, 25.55], [3.736, 3.844, 24.021], [0.828, 6.728, 20.869], [6.347, 10.938, 18.496], [0.237, 2.404, 25.546], [8.984, 6.509, 25.124], [5.488, 2.731, 23.735], [3.798, 3.602, 17.428], [9.091, 0.915, 17.447], [5.486, 6.508, 25.125], [8.985, 2.732, 23.733], [0.234, 5.213, 25.492], [7.156, 9.494, 21.918], [1.47, 10.115, 16.391], [3.754, 4.047, 21.864], [1.985, 7.978, 23.732], [9.079, 1.724, 20.785], [7.235, 9.098, 24.021], [10.481, 5.861, 14.891], [6.32, 3.218, 15.33], [2.002, 4.736, 16.943], [9.208, 3.664, 14.635], [3.665, 6.252, 16.704], [3.697, 3.008, 14.332], [3.774, 1.093, 21.371], [2.022, 9.198, 19.699], [4.584, 1.004, 17.872], [5.488, 4.358, 13.4], [1.991, 6.948, 13.633], [2.312, 1.057, 15.28], [9.72, 7.315, 16.559], [8.947, 7.24, 18.652], [7.145, 4.064, 21.895], [8.352, 1.215, 11.036], [7.184, 10.549, 16.742], [1.145, 7.006, 18.044], [5.785, 4.941, 17.173], [5.021, 1.348, 15.574], [9.046, 9.759, 14.034], [3.088, 9.102, 16.602], [3.848, 7.673, 14.712], [9.667, 2.867, 12.27], [3.742, 2.588, 19.57], [1.797, 4.186, 19.548], [9.072, 5.88, 21.337], [3.737, 7.816, 18.577], [9.857, 9.881, 11.615], [9.107, 8.259, 20.777]]}, "run_times": ["melt and quench of 2 cells with the learned potential PET-MAD, 64 runs (174 atoms): 2,395 to 6,739 s each on 4 vCPUs (AMD EPYC, Intel Xeon).", "r²SCAN relaxation, 128 runs (174 atoms): 139 to 1,175 s each on 16 vCPUs (AMD EPYC, Intel Xeon).", "HSE06 single point, 4 runs (174 atoms): 492 to 1,382 s each on 16 vCPUs (AMD EPYC, Intel Xeon)."]}